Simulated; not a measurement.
{"formula": "HfRuGa", "space_group": "P-62m", "property": "Bader charges", "method": {"name": "r²SCAN, with Bader's analysis of the density", "program": "our DFT code", "known_error": "In our tests on over 100 crystals, our DFT code's and VASP's mean charges of an element differed by 0.01 e in the median, and by about 0.3 e at most, in perchlorates, where our DFT code's match a calculation with all the electrons."}, "notes": ["Sites are numbered by element in the order of the structure's list, and are given only where an element's atoms differ by 0.05 e or more.", "A Bader charge is not an oxidation state: in a salt it's usually smaller, and in an alloy it also counts how the atoms share the space.", "Our own script averages the atoms' charges, and gives any maximum of the density on a bond between two like atoms of a non-metal or metalloid to those atoms.", "Electrons between the atoms, as in an electride, count as an atom's unless the density has a maximum there.", "The values leave out spin–orbit coupling."], "structure": {"cell": {"a": 7.262, "c": 3.248}, "sites": [["Hf", "3f", 0.3902, 0, 0], ["Ru", "1a", 0, 0, 0], ["Ru", "2d", "1/3", "2/3", 0.5], ["Ga", "3g", 0.7249, 0, 0.5]], "relaxed_in": "r²SCAN", "starting_structure": "a calculated one from the Alexandria database"}, "values": {"mean_charges_e": {"Hf": 1.59, "Ru": -1.46, "Ga": -0.12}, "charges_of_unlike_sites_e": {"Ru1": -1.17, "Ru2": -1.61}, "mean_basin_volumes_Å3": {"Hf": 13.6, "Ru": 20.7, "Ga": 15.2}}, "ground_state": {"method": "r²SCAN", "program": "our DFT code", "energy_above_hull_meV_per_atom": 63, "magnetic_order": "none"}, "notes_on_the_results": {"notes": ["The remaining notes are on the crystal's structure and ground state.", "The crystal lies 63 meV per atom above another structure of this formula, one built by analogy with a form of HfRuSi, in space group P-62m too but with its atoms arranged differently."]}, "run_times": {"this_property": ["Our DFT code, r²SCAN single point with Bader charges (9 atoms, 735 k-points): 74 s on 4 vCPUs (Intel Xeon)."]}}